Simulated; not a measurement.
{"formula": "Hf4SbAs2P", "space_group": "P-6m2", "property": "Mössbauer parameters", "of": {"nucleus": "121Sb"}, "method": {"name": "r²SCAN", "program": "dft", "known_error": "In our tests its isomer shifts missed 16 measured ones by 0.5 mm/s on average, and its quadrupole couplings missed 83 measured ones of various elements, three of them Sb's, by 10% in the median."}, "notes": ["The parameters are for atoms at rest. Velocities are for the γ ray of 37.13 keV. The coupling is eQVzz, for the ground level's tabulated quadrupole moment Q of −543 mb (Stone, IAEA, INDC(NDS)-0833, 2021).", "The isomer shift is against InSb, from the density at the nucleus by a straight line that is fitted to the measured shifts of 16 sites. In our tests that line put InSb itself at +0.47 mm/s, and not at zero. How well it ranks similar crystals hasn't been tested.", "Spin–orbit coupling is left out, which can move the gradients at and beside Hf and Sb. In our tests it moved some heavy elements' by next to nothing, and Bi's in Bi₂Se₃ by over half."], "structure": {"cell": {"a": 3.804, "c": 12.941}, "sites": [["Hf", "2g", 0, 0, 0.3764], ["Hf", "2h", "1/3", "2/3", 0.148], ["Sb", "1a", 0, 0, 0], ["As", "2i", "2/3", "1/3", 0.2608], ["P", "1d", "1/3", "2/3", 0.5]], "relaxed_in": "r²SCAN", "starting_structure": "a calculated one from the Open Quantum Materials Database"}, "values": {"sites": {"Sb": {"isomer_shift_mm_per_s": 1.71, "quadrupole_coupling_mm_per_s": 0.35, "Vzz_1e21_V_per_m2": -0.79, "asymmetry": 0, "Vzz_axis": "along c"}}}, "ground_state": {"method": "r²SCAN", "program": "dft", "energy_above_hull_meV_per_atom": 74, "magnetic_order": "none"}, "notes_on_the_results": {"notes": ["By Löwdin's projections, Sb's valence shell holds 1.49 s and 3.72 p electrons, of which the p orbital along the axis of Vzz holds 1.27 electrons, and the two across it 1.22 each on average. These counts move charge from anions to cations, so they compare only between sites with like neighbours, and to about 0.03 electron. In our tests an imbalance of under 0.2 electron followed the gradient poorly. In a few test crystals an s electron was worth about −19 mm/s of shift, and a p electron +1."]}, "run_times": {"this_property": ["r²SCAN single point with electric field gradients (8 atoms, 3,388 k-points): 17 s on 16 vCPUs (AMD EPYC).", "r²SCAN single point with electric field gradients (8 atoms, 1,445 k-points): 51 s on 4 vCPUs (Intel Xeon).", "r²SCAN single point (8 atoms, 676 k-points): 51 s on 4 vCPUs (Intel Xeon).", "Together these used 11 vCPU-minutes."]}}